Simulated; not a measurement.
{"formula": "Zr5Te4", "space_group": "I4/m", "property": "vacancy", "of": {"defect": "Zr vacancy", "site": ["Zr", "8h", 0.3092, 0.3691, 0], "charge": 0}, "method": {"name": "r²SCAN supercell, relaxed in a fixed cell", "program": "dft", "known_error": "In 25 pure metals the vacancy's energy was 0.3 eV from the measured one on average and up to 1.1 eV off; no alloy or metallic compound was checked, and of magnetic compounds only two oxides, whose O vacancies were 0.3 and 0.9 eV too high."}, "notes": ["It is in a supercell of 54 atoms that repeats every 10.9 Å.", "In the compound the chemical potential of Zr is at most its element's, and wherever it is lower, the vacancy costs less by as much.", "An element's sites are numbered in the order in which the structure lists them.", "The values leave out spin–orbit coupling."], "structure": {"cell": {"a": 10.86, "c": 3.882}, "sites": [["Zr", "2a", 0, 0, 0], ["Zr", "8h", 0.3092, 0.3691, 0], ["Te", "8h", 0.0529, 0.2795, 0]], "relaxed_in": "r²SCAN", "starting_structure": "a measured one from the Crystallography Open Database"}, "values": {"formation_energy_with_its_atom_put_in_its_element_eV": 1.59, "the_same_with_no_atom_moved_eV": 1.76, "element_as": "ω-Zr (space group P6/mmm, lower in r²SCAN than its usual form)", "change_of_net_moment_muB": 0.0}, "ground_state": {"method": "r²SCAN", "program": "dft", "energy_above_hull_meV_per_atom": 0, "magnetic_order": "none"}, "notes_on_the_results": {"notes": ["Of the sites that DFT relaxed, the cheapest is Zr2.", "Relaxing moves the nearest atoms: 5 Te by 0.07 Å inwards on average; 4 Zr by 0.02 Å outwards on average.", "A learned potential (PET-OMat) gave DFT its first guesses, and found no other low minimum by pushing the atoms around this vacancy. Also relaxed: Zr1, 0.40 eV higher (its largest move is Zr's 0.08 Å)."]}, "run_times": {"this_property": ["The learned potential PET-OMat, relaxations of a supercell with a vacancy (53 atoms, 2 defect positions): 19 s on 16 vCPUs (Intel Xeon).", "r²SCAN relaxation in a fixed cell, 3 runs (3×3×3 k-mesh): from 2.0 min (53 atoms, 6 steps) to 6.2 min (54 atoms, 3 steps) on 16 vCPUs (AMD EPYC), summing to 14 min.", "r²SCAN single point, 8 runs: from 12 s (9 atoms, 648 k-points) to 14 min (53 atoms, 3×3×3 k-mesh, spin-polarised) on 16 vCPUs, summing to 42 min.", "r²SCAN single point (9 atoms, 162 k-points): 9 s on 4 vCPUs (Intel Xeon).", "Together these used 15 vCPU-hours.", "Its runs, timed or not, include those on the perfect crystal, but not any shared ones behind its element's energy."]}}